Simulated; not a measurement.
{"formula": "Ca4MnFe3O10", "space_group": "P2_1/c", "property": "relaxed structure and formation energy", "method": {"name": "r²SCAN+U (U = 1.7 eV on Mn and 2.5 eV on Fe)", "program": "dft", "known_error": "On oxides and halides with a U in our tests, it missed measured formation enthalpies by 0.03 eV per atom and volumes by 1% on average. Its competing phases and elements may have used any of our builds. Put on one zero, their energies agreed within 0.13 meV per atom in nine of ten, but about one magnetic run in fifty ended in another state."}, "notes": ["A learned potential took the relaxation's first steps, and DFT finished it. No distortion of lower symmetry was looked for, except any that an order of spins or orbitals brings, so the crystal may be unstable against one.", "The hull is built from a list of measured and predicted phases of these elements, in the same method. Most of those were relaxed by a learned potential and then loosely by DFT, which in a few left the potential's cell as it was.", "The energies of the metals with a U, and of O₂, F₂ and Cl₂, each have a shift that is fitted to measured formation enthalpies.", "A label such as Ca1 counts that element's sites, in the structure's order.", "The formation energy is relative to fcc Ca, Mn's fitted energy, Fe's fitted energy and O₂'s fitted energy.", "In our tests on oxides, the gap in r²SCAN with a U missed measured ones by 0.5 eV on average, and was about as often too wide as too narrow.", "r²SCAN+U can choose the wrong magnetic order, or give one to a crystal that really has none."], "caution": "Some of these results are doubtful; see the notes after them.", "structure": {"cell": {"a": 5.524, "b": 5.382, "c": 15.967, "beta": 110.1}, "sites": [["Ca", "4e", 0.0879, 0.0291, 0.6098], ["Ca", "4e", 0.3716, 0.0255, 0.8905], ["Mn", "2a", 0, 0, 0], ["Fe", "2d", 0.5, 0, 0.5], ["Fe", "4e", 0.3134, 0.553, 0.7523], ["O", "4e", 0.0636, 0.0371, 0.1473], ["O", "4e", 0.2371, 0.7312, 0.0171], ["O", "4e", 0.2843, 0.2221, 0.0167], ["O", "4e", 0.297, 0.0251, 0.3639], ["O", "4e", 0.3734, 0.5966, 0.2496]], "relaxed_in": "r²SCAN+U (U = 1.7 eV on Mn and 2.5 eV on Fe)", "before_relaxation": {"source": "a calculated one from the Materials Project", "space_group": "P2_1/c", "cell": {"a": 5.632, "b": 5.441, "c": 16.198, "beta": 110.27}, "sites": [["Ca", "4e", 0.0843, 0.0232, 0.6092], ["Ca", "4e", 0.3661, 0.0203, 0.8909], ["Mn", "2a", 0, 0, 0], ["Fe", "2d", 0.5, 0, 0.5], ["Fe", "4e", 0.3164, 0.5515, 0.7523], ["O", "4e", 0.0656, 0.0362, 0.1479], ["O", "4e", 0.2457, 0.7347, 0.0155], ["O", "4e", 0.2802, 0.2309, 0.016], ["O", "4e", 0.2949, 0.0268, 0.3635], ["O", "4e", 0.3676, 0.5906, 0.2498]]}}, "values": {"formation_energy_eV_per_atom": -2.499, "energy_above_hull_meV_per_atom": 3, "band_gap_eV": 1.36, "gap_is_direct": false, "least_direct_gap_eV": 1.53, "density_g_per_cm3": 4.04, "volume_Å3_per_atom": 12.38, "magnetic_order": "antiferromagnetic", "kind_of_order_is_decided_in_this_method": true, "net_moment_μB_per_formula_unit": 0.0, "dimensions_of_bonding": 3, "is_polar": false, "nearest_neighbours_Å": {"Fe–O": 1.83, "Mn–O": 1.91, "Ca–O": 2.29}, "neighbours": {"Ca1": "7 O (6 at 2.32 to 2.51 and 1 at 2.86 Å) [1 more O at 3.12 Å]", "Ca2": "8 O (6 at 2.29 to 2.52 and 2 at 2.86 to 3.00 Å) [1 more O at 3.39 Å]", "Mn": "6 O (2 at 1.91, 2 at 1.92 and 2 at 2.26 Å) [MnO₆ octahedron, uneven bonds, angles 86 to 94°]", "Fe1": "6 O (2 at 1.99, 2 at 2.00 and 2 at 2.08 Å) [FeO₆ octahedron]", "Fe2": "4 O (1 at 1.83, 1 at 1.86 and 2 at 1.92 Å) [FeO₄ tetrahedron, angles 104 to 123°]", "O1": "1 Fe at 1.83 Å, 1 Mn at 2.26 Å and 2 Ca at 2.29 and 2.43 Å", "O2 and O3": "1 Mn at 1.91 to 1.92 Å, 1 Fe at 1.99 to 2.00 Å (Mn–O–Fe 161 to 162°) and 4 Ca (3 at 2.38 to 2.52 and 1 at 2.86 Å)", "O4": "2 Fe at 1.86 and 2.08 Å (143° apart) and 3 Ca (1 at 2.32, 1 at 2.47 and 1 at 3.00 Å)", "O5": "2 Fe at 1.92 Å (125° apart) and 2 Ca at 2.35 Å"}, "shortest_distances_of_other_pairs_Å": {"Ca–Mn": 3.02, "Ca–Fe": 3.04, "Ca–Ca": 3.3, "Fe–Fe": 3.41, "Mn–Fe": 3.81}, "lowest_mixture_of_other_formulas": [{"formula": "Ca2Fe2O5", "space_group": "Pnma", "share_of_atoms": 0.75, "formation_energy_eV_per_atom": -2.452, "structure_is_from": "the Materials Project"}, {"formula": "CaMn2O4", "space_group": "Pbcm", "share_of_atoms": 0.194, "formation_energy_eV_per_atom": -2.469}, {"formula": "CaO", "space_group": "Fm-3m", "share_of_atoms": 0.056, "formation_energy_eV_per_atom": -3.293, "structure_is_from": "the Materials Project"}], "energy_above_that_mixture_meV_per_atom": 3}, "notes_on_the_results": {"notes": ["Through its 7 O, Ca1 shares faces with 2 Ca, 1 Mn and 1 Fe, edges with 1 Ca, 1 Mn and 1 Fe, and corners with 7 Ca and 4 Fe. Through its 8 O, Ca2 shares faces with 2 Ca, 1 Mn and 2 Fe, edges with 1 Ca, 1 Mn and 1 Fe, and corners with 9 Ca and 3 Fe. Through its 6 O, Mn shares faces with 4 Ca, edges with 4 Ca, and corners with 6 Fe. Through its 6 O, Fe1 shares faces with 6 Ca, edges with 2 Ca, and corners with 4 Mn and 2 Fe (Fe–O–Fe 143°). Through its 4 O, Fe2 shares an edge with 1 Ca, and corners with 7 Ca, 1 Mn and 3 Fe (Fe–O–Fe 125 to 143°).", "No other structure of this formula was found to lie lower.", "Occupations of the d shells' natural orbitals, out of 1 for each spin, with U = 2.5 eV on Fe and 1.7 eV on Mn: Mn, majority 0.99 × 3, 0.96, 0.42 and minority 0.29, 0.16, 0.11, 0.09, 0.08; Fe1, majority 1.00 × 3, 0.99 × 2 and minority 0.26, 0.25, 0.12, 0.11 × 2; Fe2, majority 1.00 × 2, 0.99 × 3 and minority 0.24 × 2, 0.20, 0.14, 0.12.", "The electrons with a U may settle in several states, and this is the lowest that a search found in this cell.", "The band gap is indirect, from the zone-boundary point k = (0, 0.5, 0) to Γ. The least direct gap lies at Γ. Here k is in the reciprocal axes of the conventional cell."]}, "run_times": {"relaxation_and_ground_state": ["The learned potential PET-OMat, first guess at the structure, which DFT may not use (36 atoms): 11 s on 4 vCPUs (AMD EPYC).", "r²SCAN+U single point, 54 runs (spin-polarised): from 10 s (36 atoms, 18 k-points, light settings) to 88 s (36 atoms, 100 k-points) on 16 vCPUs (AMD EPYC), summing to 17 min.", "r²SCAN+U search for the lowest filling of the orbitals (36 atoms, 9 k-points, spin-polarised, light settings): 2.5 min on 4 vCPUs (AMD EPYC).", "r²SCAN+U search for the lowest filling of the orbitals (36 atoms, 9 k-points, spin-polarised, light settings): 13 s on 16 vCPUs (AMD EPYC).", "r²SCAN+U relaxation, 3 runs (36 atoms, spin-polarised): from 29 s (18 k-points, 6 steps) to 59 s (50 k-points, 5 steps) on 16 vCPUs (AMD EPYC), summing to 2.0 min.", "r²SCAN+U single point with band energies, 2 runs (36 atoms, 100 k-points, spin-polarised): 74 s (bands at 16 k-points) and 93 s (bands at 83 k-points) on 16 vCPUs (AMD EPYC).", "Together these used 5.9 vCPU-hours."]}}